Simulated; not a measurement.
{"formula": "FePt6Cu5", "space_group": "Immm", "property": "relaxed structure and formation energy", "method": {"name": "r²SCAN", "program": "our DFT code", "known_error": "On magnetic metals in our tests, it missed measured formation enthalpies by 0.08 eV per atom and volumes by 2% on average. Its competing phases and elements may have used any of our builds. Put on one zero, their energies agreed within 0.13 meV per atom in nine of ten, but about one magnetic run in fifty ended in another state."}, "notes": ["A learned potential took the relaxation's first steps, and DFT finished it. No distortion of lower symmetry was looked for, except any that an order of spins or orbitals brings, so the crystal may be unstable against one.", "The values with spin–orbit coupling rest on a further run, with no atom moved and the spins started along c. All the others leave it out. In our tests on six compounds, our DFT code and VASP differed by 0.01 eV per atom on average in the coupling's effect on the formation energy.", "The hull is built from a list of measured and predicted phases of these elements, in the same method. Most of those were relaxed by a learned potential and then loosely by DFT, which in a few left the potential's cell as it was.", "In our tests the cohesive energies of 22 transition metals missed by 0.4 eV per atom on average, and a compound carries its elements' errors in proportion.", "The states at the Fermi level are averaged over about 0.1 eV.", "A label such as Pt1 counts that element's sites, in the structure's order.", "The formation energy is relative to ferromagnetic bcc Fe, fcc Pt and fcc Cu.", "Our list of phases has no other structure of this formula, so none was compared.", "r²SCAN puts the magnetic metals Cr, Fe and Co too low in energy beside many of their compounds, so one that has been made can seem unstable, most of all where that element is among its competing phases. In our tests, the formation energies of CoSb, Co₂P, Zr₂Co, HfCo₂, FeGe, FeSi and Cr₃Si lay about 0.1 to 0.2 eV per atom above measured ones, but those of Pt's alloys with Cr or Fe (CrPt₃, FePt, FePt₃ and Fe₃Pt) lay about as far below.", "r²SCAN can give a metal moments that are too large, or that the real one lacks, and can choose the wrong order."], "structure": {"cell": {"a": 3.906, "b": 7.112, "c": 11.709}, "sites": [["Fe", "2a", 0, 0, 0], ["Pt", "4h", 0, 0.2537, 0.5], ["Pt", "8l", 0, 0.248, 0.1664], ["Cu", "2d", 0.5, 0, 0.5], ["Cu", "4i", 0, 0, 0.3342], ["Cu", "4j", 0.5, 0, 0.1688]], "relaxed_in": "r²SCAN", "before_relaxation": {"source": "a calculated one from the Alexandria database", "space_group": "Immm", "cell": {"a": 3.931, "b": 7.242, "c": 11.762}, "sites": [["Fe", "2a", 0, 0, 0], ["Pt", "4h", 0, 0.2547, 0.5], ["Pt", "8l", 0, 0.2478, 0.1663], ["Cu", "2d", 0.5, 0, 0.5], ["Cu", "4i", 0, 0, 0.3347], ["Cu", "4j", 0.5, 0, 0.1684]]}}, "values": {"formation_energy_eV_per_atom": -0.223, "energy_above_hull_meV_per_atom": 9, "cohesive_energy_eV_per_atom": 5.07, "band_gap_eV": 0.0, "states_at_fermi_level_per_eV_per_atom": 0.44, "unenhanced_sommerfeld_coefficient_mJ_per_K2_per_mol_of_atoms": 1.05, "density_g_per_cm3": 15.77, "volume_Å3_per_atom": 13.55, "magnetic_order": "ferromagnetic", "kind_of_order_is_decided_in_this_method": true, "net_moment_μB_per_formula_unit": 4.68, "formation_energy_with_spin_orbit_eV_per_atom": -0.206, "band_gap_with_spin_orbit_eV": 0.0, "states_at_fermi_level_with_spin_orbit_per_eV_per_atom": 0.48, "dimensions_of_bonding": 3, "is_polar": false, "nearest_neighbours_Å": {"Fe–Pt": 2.62, "Pt–Cu": 2.63}, "neighbours": {"Fe": "8 Pt (4 at 2.62 and 4 at 2.63 Å) and 4 Cu at 2.78 Å [cuboctahedron]", "Pt1": "2 Fe at 2.62 Å, 6 Cu (2 at 2.64, 2 at 2.65 and 2 at 2.66 Å) and 4 Pt at 2.76 Å [cuboctahedron]", "Pt2": "1 Fe at 2.63 Å, 7 Cu (3 at 2.63, 1 at 2.64 and 3 at 2.65 Å) and 4 Pt at 2.76 Å [cuboctahedron]", "Cu1": "8 Pt (4 at 2.65 and 4 at 2.66 Å) and 4 Cu at 2.75 Å [cuboctahedron]", "Cu2": "8 Pt (2 at 2.64 and 6 at 2.65 Å) and 4 Cu at 2.75 Å [cuboctahedron]", "Cu3": "8 Pt (6 at 2.63 and 2 at 2.64 Å), 2 Cu at 2.75 Å and 2 Fe at 2.78 Å [cuboctahedron]"}, "shortest_distances_of_other_pairs_Å": {"Fe–Fe": 3.91}, "lowest_mixture_of_other_formulas": [{"formula": "PtCu", "space_group": "R-3m", "share_of_atoms": 0.667, "formation_energy_eV_per_atom": -0.184, "structure_is_from": "the Materials Project"}, {"formula": "FePt2Cu", "space_group": "I4/mmm", "share_of_atoms": 0.333, "formation_energy_eV_per_atom": -0.327, "structure_is_from": "OQMD"}], "energy_above_that_mixture_meV_per_atom": 9}, "run_times": {"relaxation_and_ground_state": ["The learned potential PET-OMat, first guess at the structure, which DFT may not use (12 atoms): 10 s on 4 vCPUs (Intel Xeon).", "Our DFT code, r²SCAN single point, 2 runs (12 atoms): 26 s (72 k-points, spin-polarised) and 30 s (300 k-points, light settings) on 4 vCPUs (Intel Xeon).", "Our DFT code, r²SCAN single point, 12 runs (spin-polarised): from 14 s (12 atoms, 288 k-points, light settings) to 2.5 min (48 atoms, 160 k-points) on 16 vCPUs, summing to 8.7 min.", "Our DFT code, r²SCAN relaxation, 2 runs (12 atoms, spin-polarised): 45 s (288 k-points, 6 steps) and 57 s (540 k-points, 4 steps) on 16 vCPUs (Intel Xeon).", "Our DFT code, r²SCAN single point with band energies (12 atoms, 640 k-points, bands at 233 k-points, spin-polarised): 27 s on 16 vCPUs (AMD EPYC).", "Our DFT code, r²SCAN single point with density of states (12 atoms, 135 k-points, 1,080-point k-mesh for the density of states, spin-polarised): 15 s on 16 vCPUs (AMD EPYC).", "Our DFT code, r²SCAN+SOC single point with density of states (12 atoms, 135 k-points, 1,080-point k-mesh for the density of states): 44 s on 16 vCPUs (AMD EPYC).", "Together these used 3.2 vCPU-hours."]}}